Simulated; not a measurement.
{"formula": "Fe2CoGaN", "space_group": "P4/mmm", "property": "Bader charges", "method": {"name": "r²SCAN, with Bader's analysis of the density", "program": "our DFT code", "known_error": "In our tests on over 100 crystals, our DFT code's and VASP's mean charges of an element differed by 0.01 e in the median, and by about 0.3 e at most, in perchlorates, where our DFT code's match a calculation with all the electrons."}, "notes": ["A Bader charge is not an oxidation state: in a salt it's usually smaller, and in an alloy it also counts how the atoms share the space.", "Our own script averages the atoms' charges, and gives any maximum of the density on a bond between two like atoms of a non-metal or metalloid to those atoms.", "Electrons between the atoms, as in an electride, count as an atom's unless the density has a maximum there.", "The remaining notes are on the crystal's structure and ground state.", "r²SCAN can give a metal moments that are too large, or that the real one lacks, and can choose the wrong order."], "structure": {"cell": {"a": 3.765, "c": 3.793}, "sites": [["Fe", "2e", 0, 0.5, 0.5], ["Co", "1a", 0, 0, 0], ["Ga", "1c", 0.5, 0.5, 0], ["N", "1b", 0, 0, 0.5]], "relaxed_in": "r²SCAN", "starting_structure": "a calculated one from the Alexandria database"}, "values": {"mean_charges_e": {"Fe": 0.56, "Co": 0.3, "Ga": 0.04, "N": -1.45}, "mean_basin_volumes_Å3": {"Fe": 10.4, "Co": 10.8, "Ga": 14.1, "N": 8.0}}, "ground_state": {"method": "r²SCAN", "program": "our DFT code", "energy_above_hull_meV_per_atom": 282, "magnetic_order": "ferromagnetic"}, "run_times": {"this_property": ["Our DFT code, r²SCAN single point with Bader charges (5 atoms, 1,600 k-points, spin-polarised): 2.9 min on 4 vCPUs (AMD EPYC)."]}}